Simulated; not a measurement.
{"material": "amorphous SiO₂/largely crystalline HfO₂ with an oxide layer of 75% Pm and 25% Pb", "family": "dipole layers between amorphous silica and largely crystalline hafnia", "design": {"dopant": "Pm", "codopant": "Pb", "share": 25}, "added_cations_1e14_per_cm2": {"Pb": 1.81, "Pm": 5.44}, "method": "Learned potentials made this structure. NEP89 quenched the two films, and PET-MAD relaxed them, and then, with every mass set to 25 u, melted the middle of the stack at 5000 K, held it at 3200 K for 4.5 ps, cooled it to 1400 K in 9 ps and then to 100 K, and relaxed it. r²SCAN in our DFT code at 500 eV (PAW, Γ point, dipole correction) then relaxed it for up to 12 steps, towards 0.12 eV/Å. Atoms tagged 0 stayed where the potentials put them, and those tagged 2 moved as one body. The undoped stacks' and crystalline oxides' values were calculated beforehand in our DFT code, with the same PAW files. A threshold shift is the vacuum step of a blank, which is the same stack with a layer of HfO₂, less this stack's. The learned potential is poor for open 4f shells, so it melted La in place of Pm, and only the DFT relaxation tells the two apart. There Pm is trivalent, with its 4f electrons held in the core, so their levels are left out of the gap.", "check_against_measurements": "This method missed its check: for six elements, differences between mean shifts were 0.32 V off, where 0.25 was allowed and predicting no change gives 0.44. That supports a large change's direction, and not its size. The other quantities are unchecked. No measured shift was compared for Pb. No measured shift was compared for Pm.", "limits": "There is no silicon channel, gate metal or fixed charge, and the layer was put at the interface by hand. The potentials have no explicit long-range electrostatics. PET-MAD's energies favour large dipoles more than r²SCAN's do, so it probably exaggerates differences between layers. The slab's free faces can set its gap. The melt's height is fixed by an assumed volume for each oxide, which the added thickness mostly repeats.", "note": "This is one small glass. Its step scatters from glass to glass by 0.6 to 1.2 V, depending on the layer, so only the mean of many is a prediction. A state's shares are as our DFT code divides it among the atoms, and another division would give other shares.", "caution": "Some of these results are doubtful; see the notes after them.", "zero_of_the_shifts": "The blank only adds HfO₂ to HfO₂, which should shift nothing, yet its vacuum step lies 0.26 ± 0.05 V from that of the stack with no layer, for an unknown cause. So the zero of these shifts is unsure by about that much, and those from the blank were mostly more negative than the measured ones.", "threshold_shift_of_all_cells_V": {"mean": -0.621, "standard_error": 0.069, "cells": 128, "mean_from_the_stack_with_no_layer": -0.356}, "r2SCAN": {"vacuum_step_hafnia_less_silica_eV": -1.26, "slab_gap_eV": 4.026, "highest_filled_state_shares": {"O": 0.76, "Si": 0.01, "Hf": 0.03, "Pm": 0.02, "Pb": 0.18}, "lowest_empty_state_shares": {"O": 0.39, "Si": 0.0, "Hf": 0.6, "Pm": 0.0, "Pb": 0.0}, "threshold_shift_V": -0.667, "largest_force_left_eV_per_angstrom": 0.186, "dopants": {"Pb": {"effective_coordination_number": 4.06, "oxygen_bond_angstrom": 2.436, "share_of_its_oxygens_on_Si": 0.6, "share_of_its_oxygens_on_Hf": 0.5}, "Pm": {"effective_coordination_number": 5.26, "oxygen_bond_angstrom": 2.348, "share_of_its_oxygens_on_Si": 0.44, "share_of_its_oxygens_on_Hf": 0.52}}, "Si_O_Si_bridges": 42, "oxygens_on_one_Si": 12, "O_O_bonds": 0}, "structure_from_the_learned_potentials": {"cell_angstrom": [10.5, 10.5, 29.0], "elements": "O O O O Si O O Si Si Si O O Si O O O O Si Si O O O O O Si Si O Si O O O O O Si Si Si O Si Si Si Si O O O O O O Si O O O O O O O O O O Si Si Si O O Si O O Si O O O Si O O O O O Hf O O Hf O O O O Hf O O O O O O O Hf O Hf O Hf O O Hf O O Hf Hf Hf Hf O Hf Hf O O Hf O O Hf O O O O O O Hf Hf O Hf O O O O O Hf Hf Hf O O Hf O Hf O O Hf O O O Pm O Pm Pb O O Pm O O O O Pb O Pm O O Pm Pm O", "tags": "1011010000011000100100010110010101111111100011011001010111101110100100012111122221221221111122111222111211122112121221212111211212122222122112221111111111111111111", "positions_angstrom": [[1.498, 7.988, 9.659], [8.428, 9.501, 7.189], [1.689, 0.037, 9.785], [3.085, 6.027, 17.996], [6.46, 1.243, 5.712], [8.398, 9.421, 11.885], [7.334, 5.438, 5.429], [0.918, 10.482, 6.226], [5.293, 10.36, 7.957], [8.407, 6.592, 5.888], [3.147, 2.494, 5.795], [7.358, 3.608, 13.452], [8.431, 9.566, 10.266], [2.041, 4.934, 5.765], [6.105, 4.55, 7.679], [6.341, 0.931, 7.305], [5.13, 10.289, 9.59], [0.314, 2.493, 8.039], [7.405, 8.448, 7.884], [9.721, 2.665, 13.009], [0.814, 1.424, 6.949], [8.409, 8.034, 5.057], [5.873, 8.886, 7.496], [5.077, 5.374, 9.804], [0.693, 5.272, 6.633], [4.744, 9.26, 10.829], [4.513, 3.983, 16.269], [3.574, 0.929, 5.84], [9.287, 2.164, 8.432], [1.124, 4.284, 12.284], [3.861, 0.274, 7.316], [5.946, 8.822, 11.852], [2.281, 0.068, 5.328], [0.878, 9.328, 9.052], [6.973, 9.776, 12.704], [8.493, 3.603, 12.356], [7.204, 9.306, 14.232], [1.325, 6.398, 9.423], [8.755, 1.832, 9.942], [0.155, 5.522, 11.829], [4.722, 2.586, 15.35], [7.872, 6.982, 7.38], [10.147, 10.115, 5.278], [5.003, 0.852, 5.042], [3.718, 10.076, 11.773], [9.882, 9.373, 9.625], [0.218, 3.897, 7.298], [1.137, 1.393, 10.443], [9.134, 5.099, 12.232], [9.927, 5.966, 5.862], [1.153, 6.205, 7.861], [0.083, 5.739, 10.217], [7.592, 0.254, 5.052], [0.632, 9.347, 13.856], [3.555, 4.084, 7.806], [7.808, 0.533, 9.89], [2.622, 5.748, 10.082], [4.98, 2.814, 9.639], [0.867, 2.812, 12.888], [6.264, 4.364, 6.047], [4.053, 6.291, 10.626], [0.86, 4.682, 19.469], [1.3, 2.558, 9.324], [4.898, 4.13, 8.719], [8.128, 3.022, 10.852], [6.743, 2.852, 5.597], [3.355, 4.049, 6.18], [10.062, 1.303, 10.761], [0.94, 9.397, 7.43], [4.732, 4.597, 5.492], [8.635, 9.6, 5.579], [7.506, 8.486, 9.499], [4.588, 9.595, 22.142], [3.126, 8.897, 15.16], [0.746, 7.843, 16.706], [3.373, 4.388, 20.257], [9.589, 4.216, 18.619], [7.357, 0.849, 23.902], [2.059, 9.593, 21.936], [0.817, 2.595, 23.524], [7.357, 7.851, 23.914], [5.99, 9.664, 17.531], [7.357, 4.344, 23.908], [4.914, 4.349, 23.951], [7.481, 9.599, 16.266], [4.914, 7.843, 23.953], [4.593, 2.597, 22.137], [8.617, 7.969, 20.267], [8.496, 0.842, 20.246], [8.214, 4.273, 20.261], [0.327, 9.904, 18.772], [8.629, 8.016, 16.372], [6.062, 2.596, 23.531], [9.836, 9.595, 22.145], [4.501, 4.422, 18.286], [8.757, 0.628, 16.19], [7.114, 2.339, 19.872], [4.915, 0.848, 23.953], [7.308, 6.104, 21.953], [6.061, 9.595, 23.534], [9.995, 4.211, 16.657], [2.945, 9.273, 17.958], [9.655, 0.936, 18.196], [0.812, 6.096, 23.527], [1.919, 2.761, 19.818], [2.013, 9.388, 19.729], [0.048, 2.372, 19.377], [3.474, 7.845, 22.422], [6.057, 6.096, 23.534], [8.423, 9.652, 18.245], [6.138, 1.938, 15.773], [8.721, 7.847, 22.436], [2.83, 2.991, 18.095], [7.307, 9.597, 21.949], [7.327, 6.318, 19.827], [4.591, 6.098, 22.134], [10.169, 4.349, 23.955], [5.926, 0.638, 19.944], [2.11, 7.849, 23.9], [2.799, 0.846, 20.069], [9.837, 6.099, 22.141], [2.202, 6.179, 19.841], [7.072, 9.509, 19.797], [0.857, 7.571, 19.453], [3.477, 4.347, 22.419], [2.828, 6.13, 15.166], [4.485, 3.168, 13.833], [2.064, 2.598, 21.936], [5.477, 2.808, 18.833], [2.11, 4.342, 23.893], [2.656, 7.608, 16.602], [3.479, 0.846, 22.419], [8.725, 4.348, 22.434], [10.17, 0.847, 23.954], [9.84, 2.599, 22.141], [0.816, 9.593, 23.526], [6.074, 7.846, 19.851], [8.727, 0.847, 22.431], [2.11, 0.844, 23.89], [1.386, 2.488, 14.345], [9.768, 8.027, 18.167], [2.061, 6.102, 21.94], [10.168, 7.844, 23.958], [7.312, 2.601, 21.947], [4.784, 1.928, 11.719], [0.56, 1.601, 16.919], [8.298, 2.761, 15.51], [4.89, 5.523, 14.24], [8.247, 2.598, 18.136], [6.507, 0.795, 12.554], [1.764, 3.855, 16.179], [4.194, 7.87, 10.214], [1.774, 1.832, 11.868], [0.662, 6.836, 12.564], [4.015, 6.247, 12.235], [9.502, 7.856, 14.063], [3.542, 1.567, 15.807], [4.444, 0.739, 18.002], [8.932, 6.152, 18.49], [3.246, 7.859, 20.364], [2.508, 8.2, 13.05], [1.53, 0.215, 15.455], [6.106, 5.457, 18.535]]}, "structure_after_r2SCAN": {"cell_angstrom": [10.5, 10.5, 29.0], "elements": "O O O O Si O O Si Si Si O O Si O O O O Si Si O O O O O Si Si O Si O O O O O Si Si Si O Si Si Si Si O O O O O O Si O O O O O O O O O O Si Si Si O O Si O O Si O O O Si O O O O O Hf O O Hf O O O O Hf O O O O O O O Hf O Hf O Hf O O Hf O O Hf Hf Hf Hf O Hf Hf O O Hf O O Hf O O O O O O Hf Hf O Hf O O O O O Hf Hf Hf O O Hf O Hf O O Hf O O O Pm O Pm Pb O O Pm O O O O Pb O Pm O O Pm Pm O", "tags": "1011010000011000100100010110010101111111100011011001010111101110100100012111122221221221111122111222111211122112121221212111211212122222122112221111111111111111111", "positions_angstrom": [[1.511, 7.982, 9.667], [8.428, 9.501, 7.189], [1.719, 0.034, 9.748], [3.605, 6.178, 17.805], [6.46, 1.243, 5.712], [8.405, 9.485, 11.857], [7.334, 5.438, 5.429], [0.918, 10.482, 6.226], [5.293, 10.36, 7.957], [8.407, 6.592, 5.888], [3.147, 2.494, 5.795], [7.498, 3.64, 13.516], [8.446, 9.598, 10.242], [2.041, 4.934, 5.765], [6.105, 4.55, 7.679], [6.341, 0.931, 7.305], [5.172, 10.315, 9.58], [0.314, 2.493, 8.039], [7.405, 8.448, 7.884], [9.828, 2.667, 13.021], [0.814, 1.424, 6.949], [8.409, 8.034, 5.057], [5.873, 8.886, 7.496], [5.126, 5.393, 9.782], [0.693, 5.272, 6.633], [4.806, 9.264, 10.787], [4.838, 3.919, 16.016], [3.574, 0.929, 5.84], [9.287, 2.164, 8.432], [1.226, 4.287, 12.362], [3.861, 0.274, 7.316], [5.969, 8.804, 11.824], [2.281, 0.068, 5.328], [0.889, 9.32, 9.048], [6.962, 9.835, 12.638], [8.596, 3.633, 12.384], [7.181, 9.438, 14.174], [1.35, 6.388, 9.421], [8.79, 1.852, 9.961], [0.26, 5.53, 11.886], [5.014, 2.498, 15.128], [7.872, 6.982, 7.38], [10.147, 10.115, 5.278], [5.003, 0.852, 5.042], [3.75, 10.087, 11.7], [9.898, 9.375, 9.615], [0.218, 3.897, 7.298], [1.169, 1.39, 10.403], [9.241, 5.126, 12.286], [9.927, 5.966, 5.862], [1.153, 6.205, 7.861], [0.16, 5.71, 10.266], [7.592, 0.254, 5.052], [0.982, 9.623, 13.555], [3.555, 4.084, 7.806], [7.838, 0.563, 9.859], [2.678, 5.742, 10.006], [4.964, 2.823, 9.639], [0.973, 2.767, 12.863], [6.264, 4.364, 6.047], [4.084, 6.304, 10.575], [1.196, 4.759, 19.15], [1.315, 2.567, 9.3], [4.898, 4.13, 8.719], [8.23, 3.069, 10.877], [6.743, 2.852, 5.597], [3.355, 4.049, 6.18], [10.107, 1.302, 10.761], [0.94, 9.397, 7.43], [4.732, 4.597, 5.492], [8.635, 9.6, 5.579], [7.52, 8.502, 9.493], [4.859, 9.688, 21.861], [3.311, 8.554, 14.909], [0.78, 8.264, 16.192], [3.686, 4.469, 19.977], [9.89, 4.269, 18.367], [7.628, 0.942, 23.621], [2.33, 9.686, 21.655], [1.088, 2.688, 23.243], [7.627, 7.944, 23.632], [6.223, 9.803, 17.498], [7.627, 4.437, 23.627], [5.184, 4.442, 23.669], [7.632, 9.766, 16.128], [5.184, 7.936, 23.672], [4.863, 2.69, 21.856], [8.92, 8.039, 19.956], [8.758, 0.932, 19.996], [8.516, 4.356, 19.999], [0.471, 9.87, 18.805], [8.639, 8.081, 16.254], [6.332, 2.689, 23.25], [10.106, 9.688, 21.864], [4.835, 4.489, 17.986], [9.074, 0.685, 15.967], [7.393, 2.418, 19.616], [5.185, 0.941, 23.672], [7.578, 6.197, 21.672], [6.331, 9.688, 23.253], [10.295, 4.084, 16.423], [3.11, 9.543, 17.543], [9.963, 0.972, 18.002], [1.082, 6.189, 23.246], [2.201, 2.848, 19.549], [2.312, 9.508, 19.362], [0.319, 2.469, 19.161], [3.744, 7.939, 22.141], [6.327, 6.19, 23.253], [8.672, 9.791, 18.014], [6.401, 1.815, 15.6], [8.991, 7.94, 22.154], [3.169, 3.042, 17.861], [7.577, 9.69, 21.668], [7.636, 6.388, 19.546], [4.861, 6.191, 21.853], [10.44, 4.442, 23.674], [6.173, 0.751, 19.777], [2.381, 7.942, 23.619], [3.117, 0.923, 19.769], [10.107, 6.192, 21.86], [2.56, 6.238, 19.529], [7.282, 9.605, 19.522], [1.394, 7.533, 18.547], [3.747, 4.44, 22.138], [2.689, 5.843, 15.29], [4.654, 3.06, 13.628], [2.334, 2.691, 21.655], [5.771, 2.866, 18.567], [2.381, 4.436, 23.612], [2.621, 7.516, 16.437], [3.749, 0.939, 22.138], [8.995, 4.441, 22.152], [10.44, 0.94, 23.672], [10.11, 2.692, 21.86], [1.086, 9.686, 23.245], [6.364, 7.886, 19.629], [8.998, 0.94, 22.15], [2.38, 0.937, 23.609], [1.564, 2.314, 14.256], [9.956, 8.121, 17.864], [2.331, 6.195, 21.659], [10.438, 7.937, 23.676], [7.583, 2.695, 21.666], [4.668, 1.852, 11.628], [1.044, 1.406, 16.885], [8.516, 2.765, 15.401], [4.844, 5.531, 14.152], [8.538, 2.643, 17.887], [6.447, 0.821, 12.385], [2.003, 3.645, 15.993], [4.207, 7.894, 10.176], [1.883, 1.868, 11.773], [0.789, 6.868, 12.568], [3.994, 6.294, 12.18], [9.811, 8.181, 13.992], [3.835, 1.495, 15.641], [4.692, 0.893, 17.863], [9.276, 6.206, 18.218], [3.446, 7.975, 20.084], [2.589, 8.299, 12.784], [1.966, 0.09, 15.36], [6.482, 5.462, 18.246]]}, "notes_on_the_results": {"known_limit": "Where our DFT code holds a lanthanide's 4f shell in the core, it uses pslibrary's PAW files with an added f projector. That projector was set by agreement with VASP, so a repeat in VASP isn't wholly independent. "}, "run_times": ["melt and quench of 2 cells with the learned potential PET-MAD, 64 runs (163 atoms): 2,333 to 4,987 s each on 4 vCPUs (AMD EPYC, Intel Xeon).", "r²SCAN relaxation in our DFT code, 128 runs (163 atoms): 156 to 1,598 s each on 16 vCPUs (AMD EPYC, Intel Xeon).", "HSE06 single point in our DFT code, 4 runs (163 atoms): 1,265 to 1,348 s each on 16 vCPUs (AMD EPYC, Intel Xeon)."]}